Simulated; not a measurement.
{"formula": "RbCoScCl6", "space_group": "C2", "property": "effective masses", "method": {"name": "r²SCAN+U+rVV10 without spin–orbit coupling or phonons, as the bare bands' conductivity masses, averaged over each edge's carriers at 300 K", "program": "The DFT code and BoltzTraP2 26.3.1"}, "notes": ["A carrier's mass is the harmonic mean over directions.", "The distance to the next band is the least at one k-point, among the states within 0.1 eV of the edge.", "A density-of-states mass is that of one band with both spins which would hold as many carriers.", "The moments are held in their order, which a real crystal may have lost at 300 K. Another order, even of nearly the same energy, can halve or double a heavy mass.", "Values are capped at 50 mₑ. A heavier mass is only rough, and the interpolation's noise can make it far too light.", "These masses can depend strongly on the U, and with the same U two codes differed by a quarter in one of our tests. Real carriers in such a crystal may hop as small polarons, which are left out.", "Coordinates of k are in the reciprocal axes of the conventional cell.", "The remaining notes are on the crystal's structure and ground state.", "The crystal's structure is within 0.1 Å of space group P312.", "In our tests on five chlorides and bromides, the gap in r²SCAN with a U was up to 1.5 eV too narrow.", "r²SCAN+U+rVV10 can choose the wrong magnetic order, or give one to a crystal that really has none.", "With a U, an order of the d orbitals can distort a crystal far more than it really does."], "caution": "Some of these results are doubtful; see the notes after them.", "values": {"electron_mass_mₑ": 25, "electron_masses_by_direction_mₑ": {"along b": 13, "along a": 23, "along c": "over 50"}, "electron_density_of_states_mass_mₑ": 9.7, "effective_density_of_conduction_states_at_300_K_per_cm3": 7.6e+20, "conduction_bottom_at": "zone-boundary point k = (0, 1, 0)", "distance_to_the_next_conduction_band_of_its_spin_eV": 0.49, "distance_to_the_conduction_bottom_of_the_other_spin_eV": 0.61, "hole_mass_mₑ": 7.2, "hole_masses_by_direction_mₑ": {"along b": 4.3, "along a": 6.3, "along c": 38}, "hole_density_of_states_mass_mₑ": 5.7, "effective_density_of_valence_states_at_300_K_per_cm3": 3.4e+20, "valence_top_at": "Γ", "distance_to_the_next_valence_band_of_its_spin_eV": 0.01, "distance_to_the_valence_top_of_the_other_spin_eV": 0.07}, "structure": {"cell": {"a": 6.382, "b": 11.093, "c": 7.24, "beta": 90.09}, "sites": [["Rb", "2a", 0, 0, 0], ["Co", "2b", 0, 0.6667, 0.5], ["Sc", "2b", 0, 0.3339, 0.5], ["Cl", "4c", 0.1253, 0.5022, 0.6984], ["Cl", "4c", 0.1802, 0.815, 0.6944], ["Cl", "4c", 0.1872, 0.1838, 0.6958]], "relaxed_in": "r²SCAN+U+rVV10 (U = 2.3 eV on Co)", "starting_structure": "a calculated one from the Alexandria database"}, "ground_state": {"method": "r²SCAN+U+rVV10", "program": "dft", "energy_above_hull_meV_per_atom": 30, "magnetic_order": "ferromagnetic", "kind_of_order_is_decided_in_this_method": false}, "notes_on_the_results": {"notes": ["Electrons, whose edge lies at the zone-boundary point k = (0, 1, 0): 13.4 mₑ along b, 23.0 along a and 1200 along c, with a harmonic mean of 25.2. Their density-of-states mass, that of one band with both spins which would hold as many carriers as all their valleys do, is 9.73 mₑ. At the edge's own wavevector, the next band of its spin lies 0.68 eV higher. Among the states within 0.1 eV of the edge, that vertical distance falls to about 0.49 eV. The other spin's edge lies about 0.61 eV higher.", "The remaining notes are on the crystal's structure and ground state.", "The crystal's relaxation began in space group P312 with 9 atoms in the primitive cell, and didn't keep that symmetry.", "The magnetic order is undecided, since the lowest states are too close to rank with confidence."], "on_the_method": {"known_error": "We have no test on magnets or on bands as narrow as its electrons' and holes', whose masses depend strongly on the functional and the U, and whose real carriers often hop as small polarons."}}, "run_times": {"this_property": ["r²SCAN+U+rVV10 single point with band energies, 6 runs (9 atoms, 144 k-points, spin-polarised): from 15 s (bands at 74 k-points) to 55 s (bands at 320 k-points) on 16 vCPUs (Intel Xeon), summing to 3.5 min.", "BoltzTraP2, band interpolation and Boltzmann transport (9 atoms, 6 bands, 370 irreducible k-points): 8 s on 4 vCPUs (AMD EPYC).", "Together these used 56 vCPU-minutes."]}}